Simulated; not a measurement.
{"molecule": "Y(NHMe)3", "what": "The cross section and rate for the ionisation of tris(methylamido)yttrium by electrons, with its polarisability, in the gas", "formula": "C3H12N3Y", "ligands": {"NHMe": "methylamido"}, "about": "Each species is calculated as one molecule in vacuum, in its lowest form found. Molecules are chosen to fill series, and some have never been made.", "series": ["The ions of M(NHMe)3, in the gas", "The ions of YX3, in the gas", "The ions of YH₃₋ₙ(NHMe)ₙ, in the gas", "The ions of YCl₃₋ₙ(NHMe)ₙ, in the gas"], "method": {"structure": "The lowest form found of the neutral, a singlet, from starts that the learned potential OrbMol-v2 proposed. It was relaxed in ωB97X-D3(BJ), in PySCF.", "cross_section": "The binary-encounter-Bethe (BEB) model of Kim and Rudd (Phys. Rev. A 50, 3954), a formula with no fitted constant, on the binding and kinetic energies of Hartree–Fock orbitals from PySCF 2.15.1. Those are in def2-TZVP. The level with the largest share (75%) of the orbital that ωB97X-D3(BJ)'s ion lacks is moved to ωB97M-V's vertical ionisation energy, as is any that lies above that, and the others keep Hartree–Fock's energies, which are often too deep. The rates depend strongly on those levels, so they're rougher than the peak. It's the total over all the ions that a collision gives, but leaves out excitation followed by autoionisation. Orbitals of like energies are listed together. Atoms beyond Ne have that basis uncontracted, and SBKJC core potentials, after Huo and Kim (Chem. Phys. Lett. 319, 576). Ionisation from those cores is left out.", "on_G₀W₀'s_levels": "The same sum, on ωB97X-D3(BJ)'s orbitals in that basis, with their binding energies from PySCF's G₀W₀ (density-fitted, by analytic continuation), and with no level moved. Each estimates a band of the photoelectron spectrum, without spin–orbit coupling, though beyond about 20 eV a real band often breaks up into satellites. Levels that DFT puts deeper than 40 eV only keep DFT's energies, and are marked so. A level's make-up is Löwdin's, in the free atoms' orbitals.", "dipole_and_polarisability": "ωB97M-V without its VV10 term, in PySCF, with all electrons in x2c-TZVPPall and diffuse functions. The polarisability is the electronic part alone, from the dipole in small static fields."}, "checks_against_measurements": ["On 1 measured peak cross section of a transition metal's compound, BEB on Hartree–Fock's levels is off by 0.30 Å² (2.0%), but that is too few to judge. BEB on G₀W₀'s levels is off by 9.7%.", "The rates, and the cross sections away from the peak, aren't checked.", "On 23 measured first photoelectron bands of transition metals' compounds (mostly closed shells), G₀W₀ is off by a mean of 0.25 eV (2.6%) and at most 0.7 eV, which passes the limit of 5% that was set beforehand. Their deeper levels aren't checked.", "On 16 measured polarisabilities (of hydrides, halides, three metallocenes and OsO4), ωB97M-V is off by a mean of 0.31 Å³ (3.6%), which passes the limit of 6% that was set beforehand, as do its trends. It had no case like this one, so this counts as unchecked."], "vertical_ionisation_energy_eV": {"ωB97M-V": 7.9, "PBE0-D3(BJ)": 7.27, "r²SCAN-D4": 6.91, "B2GP-PLYP-D3(BJ)": 7.89, "CCSD(T)": 7.92}, "Hartree–Fock_orbitals_[binding_eV,kinetic_eV,electrons]": [[8.8, 38.4, 2, "moved to the ionisation energy"], [9.2, 37.5, 4], [11.7, 42.0, 4], [12.2, 38.5, 2], [14.0, 35.7, 2], [14.4, 34.9, 2], [14.7, 34.8, 2], [15.2, 26.3, 6], [16.4, 31.4, 4], [16.7, 30.5, 2], [23.3, 38.5, 6], [29.9, 46.7, 6], [34.7, 35.8, 6], [59.6, 24.3, 2], [305.7, 436.0, 6], [421.5, 601.9, 6]], "BEB_cross_section_Å²": {"8 eV": 0.0187, "10 eV": 0.682, "12 eV": 1.73, "15 eV": 3.78, "20 eV": 8.17, "30 eV": 14.2, "50 eV": 19.4, "70 eV": 20.6, "100 eV": 20.1, "200 eV": 16.0, "500 eV": 9.39, "1000 eV": 5.69}, "its_peak": {"eV": 74, "Å²": 20.6}, "BEB_rate_coefficient_for_Maxwellian_electrons_m³_per_s": {"kT = 2 eV": {"value": 9.2e-16, "with_the_methods'_highest_and_lowest_ionisation_energies": [9.1e-16, 1.3e-15]}, "kT = 3 eV": {"value": 5.8e-15, "with_the_methods'_highest_and_lowest_ionisation_energies": [5.8e-15, 7.3e-15]}, "kT = 5 eV": {"value": 3.2e-14, "with_the_methods'_highest_and_lowest_ionisation_energies": [3.2e-14, 3.6e-14]}, "kT = 10 eV": {"value": 1.5e-13, "with_the_methods'_highest_and_lowest_ionisation_energies": [1.5e-13, 1.6e-13]}}, "on_G₀W₀'s_levels": {"G₀W₀_levels_[binding_eV,kinetic_eV,electrons,make-up]": [[8.0, 39.4, 2, "84% N 2p"], [8.3, 38.3, 4, "72% N 2p"], [10.6, 43.6, 4, "54% N 2p"], [11.1, 39.9, 2, "51% N 2p, 21% H 1s"], [13.2, 36.0, 2, "42% C 2p, 29% N 2p"], [13.6, 35.2, 4, "38% C 2p, 32% N 2p"], [14.3, 26.7, 6, "55% C 2p, 31% H 1s"], [15.1, 33.0, 2, "36% N 2p, 36% C 2p"], [15.4, 31.3, 4, "36% C 2p, 32% N 2p"], [20.8, 39.7, 6, "36% H 1s, 27% C 2s"], [25.7, 47.4, 6, "42% N 2s, 22% C 2s"], [31.3, 35.6, 6, "94% Y 4p"], [52.6, 24.4, 2, "97% Y 4s", "DFT's"], [279.7, 435.6, 6, "99% C 1s", "DFT's"], [390.4, 601.4, 6, "100% N 1s", "DFT's"]], "BEB_cross_section_Å²": {"8 eV": 0.00184, "10 eV": 1.03, "12 eV": 2.48, "15 eV": 5.09, "20 eV": 10.2, "30 eV": 16.9, "50 eV": 22.4, "70 eV": 23.4, "100 eV": 22.7, "200 eV": 17.8, "500 eV": 10.4, "1000 eV": 6.28}, "its_peak": {"eV": 72, "Å²": 23.4}, "BEB_rate_coefficient_for_Maxwellian_electrons_m³_per_s": {"kT = 2 eV": 1.3e-15, "kT = 3 eV": 7.8e-15, "kT = 5 eV": 4.1e-14, "kT = 10 eV": 1.8e-13}, "agreement": "Its first level, at 7.99 eV, is 1% above ωB97M-V's vertical ionisation energy. Its peak is 14% above that on Hartree–Fock's levels, and its rate at kT = 3 eV is 34% above theirs."}, "in_ωB97M-V": {"dipole_moment_D": 0.57, "mean_polarisability_Å³": 16.2}, "atoms_in_ωB97X-D3(BJ)_Å": "Y 0.000 0.000 0.000; C -2.697 -0.277 1.902; N -1.358 -0.705 1.522; H -3.460 -1.070 1.785; H -3.021 0.563 1.262; H -2.761 0.085 2.947; H -1.073 -1.477 2.119; C -1.805 2.356 -1.256; N -0.537 1.638 -1.303; H -2.390 2.278 -2.193; H -1.693 3.434 -1.028; H -2.446 1.937 -0.457; H 0.046 2.027 -2.035; C 2.750 -0.381 -1.322; N 1.925 -0.924 -0.249; H 2.991 -1.116 -2.114; H 2.210 0.445 -1.830; H 3.707 0.053 -0.973; H 2.412 -1.676 0.222", "run_times": ["ωB97X-D3(BJ) relaxations of a neutral species, with its vibrations, and its single points in four functionals and with spin–orbit coupling, and its ions at that structure, its Hartree–Fock orbitals and its dipole in small fields, in PySCF (19 atoms): 967 s on 8 vCPUs (Intel Xeon).", "ωB97X-D3(BJ) single points of a neutral and its cation, with the neutral's Hartree–Fock orbitals and G0W0 levels, in PySCF (19 atoms): 215 s on 8 vCPUs (AMD EPYC)."]}